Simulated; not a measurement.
{"formula": "Sc2AgGa3", "space_group": "Pmm2", "property": "orbital make-up of the electronic states", "method": {"name": "r²SCAN, with Löwdin's projections of the states", "program": "our DFT code", "known_error": "In our tests on 61 crystals, our DFT code and VASP agreed within 0.05 eV on a centre and 1 point on a share nine times in ten, but another choice of orbitals often changes a share by 10 to 60% of itself, and typically moves a centre by 0.1 eV, or by 0.3 for an early metal's d and 0.7 for a metal's p."}, "notes": ["Our DFT code projects the states on free atoms' orbitals, made orthogonal by Löwdin's method, and our own script averages over energy, so counts and shares are approximate.", "A shell's centre is the mean energy of the middle 80% of its filled states, over all its element's atoms, and its marks are the means around their 10% and 90% points. Its count includes its share of the bonds, so a formally empty shell has one too.", "Energies are from the Fermi level, and states are counted down to −12 eV, or −17 for Sc 3d, Ga 4s and Ga 4p. A shell may have gaps between its marks, so its centre is a mean and needn't be a level. Weight in a distant band can pull a mark far out, and the centre too.", "Densities of states are of both spins, and are converged to about 5%, except beside narrow peaks and in dips. Those at the Fermi level are averaged over about 0.1 eV, so beside a steep edge they take in its tail.", "The rest of the states lies in shells that aren't named, such as most elements' outer s, or in no orbital, as between the atoms. Most metals' empty p shells aren't projected on, so their neighbours' counts and shares take in part of that weight.", "The d shell of Sc is wide enough to take in part of the neighbours' states, so its weight in the filled states and at the Fermi level can be too high."], "caution": "The crystal's structure or ground state is in some doubt; see the notes after the results.", "values": {"filled_shells": {"Sc 3d": {"electrons_per_atom": 1.9, "centre_eV": -1.8, "lower_mark_eV": -6.1, "upper_mark_eV": -0.2}, "Ag 4d": {"electrons_per_atom": 9.7, "centre_eV": -5.55, "lower_mark_eV": -6.2, "upper_mark_eV": -4.6}, "Ga 4s": {"electrons_per_atom": 1.1, "centre_eV": -6.92, "lower_mark_eV": -9.5, "upper_mark_eV": -2.7}, "Ga 4p": {"electrons_per_atom": 2.4, "centre_eV": -3.1, "lower_mark_eV": -7.3, "upper_mark_eV": -0.7}}, "states_at_the_fermi_level_per_eV_per_atom": 0.51, "mean_states_per_eV_per_atom_in_ranges_from_the_fermi_level": {"−1.5 to 0 eV": 0.47, "−0.3 to 0 eV": 0.55, "0 to 0.3 eV": 0.45, "0 to 1.5 eV": 0.46}, "shares_at_the_fermi_level_percent": {"Sc 3d": 64, "Ga 4p": 24, "Ga 4s": 2, "Ag 4d": 2, "the rest": 8}, "states_at_the_fermi_level_per_eV_per_atom_of_its_element": {"Sc 3d": 0.97, "Ag 4d": 0.063, "Ga 4s": 0.024, "Ga 4p": 0.24}}, "structure": {"cell": {"a": 3.227, "b": 4.407, "c": 7.589}, "sites": [["Sc", "1a", 0, 0, 0], ["Sc", "1b", 0, 0.5, 0.4801], ["Ag", "1c", 0.5, 0, 0.6597], ["Ga", "1c", 0.5, 0, 0.3241], ["Ga", "1d", 0.5, 0.5, 0.1552], ["Ga", "1d", 0.5, 0.5, 0.8242]], "relaxed_in": "r²SCAN", "starting_structure": "a calculated one, made by putting other elements into a structure from the Materials Project or the Crystallography Open Database and relaxing it with the learned potential PET-OMat"}, "ground_state": {"method": "r²SCAN", "program": "our DFT code", "energy_above_hull_meV_per_atom": 7, "magnetic_order": "ferromagnetic", "kind_of_order_is_decided_in_this_method": false}, "notes_on_the_results": {"notes": ["Within 1.5 eV of the Fermi level the density of states, per eV and atom and averaged over about 0.1 eV, is highest (0.74) at the upper end of that range. Within 1.5 eV of the Fermi level it is lowest (0.37) at +0.40 eV.", "The remaining notes are on the crystal's structure and ground state.", "The crystal lies 7 meV per atom above another structure of this formula, one built by analogy with a form of Y₂AgGa₃, in space group P3m1.", "DFT often gives a metal weak moments that the real one lacks, so this one's may not be real."]}, "run_times": {"this_property": ["Our DFT code, r²SCAN single point with density of states (6 atoms, 440 k-points, 2,700-point k-mesh for the density of states, spin-polarised): 65 s on 16 vCPUs (AMD EPYC)."]}}